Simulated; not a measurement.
{"step": "Mo(C6H6)2* + O* → Mo(cyclo[CCHCHCHCHCH])(C6H6)* + OH*", "covered_by": "O*, 8 in the cell, or 4.6 a nm²", "abbreviations": {"C6H6": "benzene, C6H6"}, "face": "Mo(110)", "about": "Part of a network of reactions for the thermal atomic layer deposition of Mo on itself. The slab was cut from the crystal at rev-vdW-DF2's lattice (a = 3.149 Å), and is 6.7 Å thick, with its lowest 50% of atoms held. In rev-vdW-DF2's tests of this slab with Cl, CO and an adatom, a finer k-mesh than the energies' moved an energy of adsorption by up to 0.03 eV (1.5%), a wider cell (where the site was the same) by 0.02 eV (0.8%), and more held layers by 0.02 eV (0.9%), where the percentages are of those energies' mean size. ", "method": "Plane-wave PAW DFT in our DFT code. rev-vdW-DF2 made the structures and vibrations, from starts that learned potentials proposed, and r²SCAN+rVV10, optB88-vdW and RPBE are single points on those structures. optB88-vdW is close kin to rev-vdW-DF2, so their agreement shows little. RPBE has no dispersion, so it binds large fragments too weakly, to the slab and to each other. A star marks what is adsorbed. Energies are electronic, with no zero-point energy unless they say so. PET-MAD ran with D3 dispersion. The slab is Mo100, with its lowest 50 atoms held, in a cell of 1.75 nm² by 27.5 Å, with a dipole correction. Its k-mesh is 2×2 shifted for structures and 3×3 for energies, which are extrapolated from a Gaussian smearing of 0.2 eV. Each energy had a search for lower electronic states. rev-vdW-DF2's also tested for a magnet, and the other methods have spin only where it found one. In a bond or a structure the slab's atoms are marked (s) and the layer's (l), and z is from the slab's highest atom under the layer alone. Atoms count as bonded within 1.22 times the sum of their covalent radii plus 0.1 Å, and hollows of different stacking aren't told apart. Wavenumbers are with the slab held still, so by the reduced mass the stretch of a bond to one of its atoms is too low, by up to about half where that atom is much the lighter. The layer is held still too, so the stretch of a heavy atom's bond to one of its light atoms can be several times too low. The layer's copies are spectators, and whatever the equation names is added to them. Every structure has that same count, which stay whole on the slab but are arranged anew, and its energy is taken against the layer alone, as its own search arranged it, which needn't be the lowest way. What is added can squeeze the spectators into the rest of a small cell, which can cost more than on a wide face at this coverage. Only a metal atom that is added, bare or in a complex, may bond to spectators, and not if one of its ligands is their like. Any other bond to one counts as another species, and so as another step. Whether such a layer would form, or last at a process's temperature, isn't tested here. Each reactant and product is at its lowest found, in a cell of its own with the whole layer. But Mo(C6H6)2* was sought by landing the free molecule, so a lower form may lie behind a barrier. A path may pass through such a form, and the values still count from the given one.", "the_layer_alone_in_rev-vdW-DF2": {"copies_by_their_bonds": {"O to 3 Mo": 8}}, "search": "The learned potential PET-MAD began 18 scans and 40 guesses with the bonds half made, tried tops in 64 further arrangements of the spectators, and refined the lowest. DFT tried 3 of its lowest paths, and a lower one may exist. Moves between sites, of the spectators too, are taken to be faster than the step.", "known_errors": ["Against 15 barriers of small molecules on Ru, Rh, Ir and NiAl, derived from measurements (three are those of functionals that match molecular beams, one of them RPBE), the mean absolute error was 0.41 eV (46% of the mean size) in rev-vdW-DF2, 0.50 (55%) in r²SCAN+rVV10, 0.35 (39%) in optB88-vdW and 0.16 (18%) in RPBE. On average rev-vdW-DF2 put the 7 from the gas 0.56 eV (77%) too low, the 5 splittings on the surface 0.29 eV (31%) too low and the 3 recombinations 0.28 eV (22%) too high. In rev-vdW-DF2, 29 differences between them of over 0.2 eV (0.87 on average) were 58% off, and 86% had the right sign. So rev-vdW-DF2 missed our pass mark (0.2 eV and 25%, with differences under 50% off and 85% right in sign). RPBE met it. Trends between faces are barely tested. No measured case had a halogen, a precursor or a large ligand, or was on Mo or a silicide.", "In all 26 whole reactions that were checked against tabulated enthalpies (of metal halides, carbonyls and RuO₄), all four methods put the way from the gaseous precursor to the film too far uphill, by a mean 1.6 to 1.9 eV a molecule (47% to 57% of the mean size). Their spread doesn't show this error, and how it's shared among the steps is unknown.", "That check is of clean faces. Among spectators only two values were checked, water's binding among O on Ru and CO's barrier to burning among O on Rh (with 0.44 of a layer, against the measured 0.5), and the mean absolute error was 0.18 eV (20% of the mean size) in rev-vdW-DF2, 0.33 (37%) in r²SCAN+rVV10, 0.18 (21%) in optB88-vdW and 0.27 (30%) in RPBE. These are too few for a pass.", "A lower arrangement may exist. A fragment that is no step's reactant has seldom had such a start.", "Of 161 random states and tops on covered faces, a search twice as long from another seed found one lower by over 0.1 eV for 29 (18%), by 1.12 eV at most, and only a higher one for 25. It found one for 1 of the 2 that had none.", "In 14 random cases with no spin in the narrower cells, VASP's r²SCAN+rVV10 gave the saddles' heights over their two ends within 0.008 eV of this program's on average (1.0% of their mean size), and 0.04 eV at worst."], "outcome": "The top is a saddle that was converged on DFT's forces, with a negative curvature along its mode. DFT relaxations from its two sides gave the structures before and after it. Those could stop at 0.05 eV/Å, so either may be a shelf and no true minimum.", "top_above_the_reactants_eV": {"covered": {"rev-vdW-DF2": 1.53, "r²SCAN+rVV10": 1.63, "optB88-vdW": 1.59, "RPBE": 1.6, "range": "0.10 eV, 6% of their mean size (0.10 eV without RPBE)"}, "clean": {"rev-vdW-DF2": 1.35, "r²SCAN+rVV10": 1.41, "optB88-vdW": 1.4, "RPBE": 1.45}}, "rise_of_the_top_from_the_clean_face_eV": {"rev-vdW-DF2": 0.5, "r²SCAN+rVV10": 0.52, "optB88-vdW": 0.51, "RPBE": 0.58, "range": "0.08 eV, 15% of their mean size (0.02 eV without RPBE)", "signs": "agree"}, "rates": {"about": "By transition-state theory, at kT/h over the highest in free energy of the top and the two sides, with no tunnelling, diffusion or count of equivalent paths. Where two fragments meet, a constant is per site, and is to be multiplied by both coverages. The adsorbate's atoms vibrate harmonically on a rigid slab, with imaginary modes and those under 50 cm⁻¹ raised to that, which understates the entropy of what is loosely bound. They leave out the layer's own vibrations and the entropy of its arrangements. The products apart have no energy here, so no rise to them is counted.", "°C": [200, 300, 400], "forward": {"rev-vdW-DF2_zero_point_change_to_the_top_eV": -0.12, "rev-vdW-DF2_prefactor_over_the_top_at_300_°C_per_s": "6.7e+12", "log10_rate_constant_per_s": {"rev-vdW-DF2": [-2.2, 0.5, 2.3], "r²SCAN+rVV10": [-3.3, -0.5, 1.5], "optB88-vdW": [-2.9, -0.1, 1.9], "RPBE": [-2.9, -0.2, 1.8], "range": [1.1, 1.0, 0.8], "range_without_RPBE": [1.1, 1.0, 0.8]}}}, "in_rev-vdW-DF2": {"apart": {"Mo(C6H6)2*": "C to 1 Mo (×5); C to 3 Mo", "O*": "O to 3 Mo"}, "along_the_path": {"before": {"eV_against_the_top_on_the_structures_mesh": -1.22, "parting_C12–H13_Å": 1.1, "forming_H13–O26_Å": 2.38, "bonded": "C to 1 Mo (×4); C to 2 Mo (×2); O to 3 Mo"}, "top": {"eV_against_the_top_on_the_structures_mesh": 0.0, "parting_C12–H13_Å": 1.52, "forming_H13–O26_Å": 1.19, "bonded": "C to 1 Mo (×4); C to 2 Mo; C to 3 Mo; H to 1 Mo; O to 3 Mo"}, "after": {"eV_against_the_top_on_the_structures_mesh": -0.4, "parting_C12–H13_Å": 2.9, "forming_H13–O26_Å": 0.97, "bonded": "C to 1 Mo (×4); C to 3 Mo; O to 3 Mo"}}, "at_the_top": {"bonds_to_the_slab_Å": {"C2–Mo(s)": [2.27], "C4–Mo(s)": [2.62], "C6–Mo(s)": [2.39], "C8–Mo(s)": [2.65, 2.67], "C10–Mo(s)": [2.22], "C12–Mo(s)": [2.29, 2.48, 2.64], "H13–Mo(s)": [2.06], "O26–Mo(s)": [2.1, 2.13, 2.26]}, "own_bonds_Å": {"Mo1–C2": 2.23, "Mo1–C4": 2.32, "C2–C4": 1.46, "Mo1–C6": 2.33, "C4–C6": 1.46, "Mo1–C8": 2.35, "C6–C8": 1.46, "Mo1–C10": 2.22, "C8–C10": 1.46, "Mo1–C12": 2.45, "C2–C12": 1.49, "C10–C12": 1.5, "Mo1–C14": 2.26, "Mo1–C16": 2.27, "C14–C16": 1.43, "Mo1–C18": 2.27, "C16–C18": 1.42, "Mo1–C20": 2.25, "C18–C20": 1.43, "Mo1–C22": 2.27, "C20–C22": 1.43, "Mo1–C24": 2.28, "C14–C24": 1.43, "C22–C24": 1.42, "H13–O26": 1.19}, "bader_charge_e": -1.45, "bader_charges_e": {"Mo1": 1.14, "C2": -0.31, "C4": -0.21, "C6": -0.26, "C8": -0.22, "C10": -0.34, "C12": -0.52, "C14": -0.13, "C16": -0.12, "C18": -0.11, "C20": -0.13, "C22": -0.12, "C24": -0.11, "O26": -1.13}, "work_function_eV": {"the_layer_alone": 5.01, "with_it": 4.02}, "wavenumbers_cm-1": "1241i 32 36 42 80 96 115 140 189 199 253 274 296 310 331 359 366 383 388 402 423 479 500 540 558 581 590 595 600 701 709 715 772 811 826 828 834 839 862 868 895 901 913 930 956 980 987 991 1048 1061 1103 1118 1119 1123 1190 1232 1281 1293 1306 1342 1344 1373 1411 1412 1424 1435 1453 3023 3032 3034 3057 3075 3082 3085 3089 3095 3101 3103", "to_the_nearest_spectators_Å": ["H5–O(l) 2.81", "H11–O(l) 2.83", "H3–O(l) 3.07"], "structure_Å": "Mo1 0.00 0.00 3.91; C2 -1.17 -0.68 2.14; H3 -2.19 -1.00 2.39; C4 -0.07 -1.63 2.27; H5 -0.27 -2.67 2.56; C6 1.30 -1.14 2.36; H7 2.09 -1.82 2.70; C8 1.59 0.28 2.21; H9 2.59 0.63 2.48; C10 0.49 1.23 2.13; H11 0.67 2.29 2.36; C12 -0.87 0.72 1.74; H13 -1.55 2.08 1.81; C14 0.70 1.31 5.62; H15 1.37 2.16 5.58; C16 -0.71 1.50 5.46; H17 -1.11 2.50 5.25; C18 -1.59 0.39 5.49; H19 -2.66 0.53 5.31; C20 -1.08 -0.93 5.66; H21 -1.75 -1.79 5.65; C22 0.32 -1.12 5.86; H23 0.73 -2.12 5.98; C24 1.20 0.00 5.85; H25 2.28 -0.15 5.96; O26 -1.70 3.15 1.33; Mo(s) -1.13 -1.16 -0.08; Mo(s) 1.64 -1.22 0.00; Mo(s) 0.72 1.29 -0.08; Mo(s) -2.11 1.41 -0.05; Mo(s) -3.02 3.99 -0.07; Mo(s) -0.25 3.98 0.01; O(l) 1.04 -4.69 1.13; O(l) 1.25 4.78 1.15; O(l) -4.22 -2.92 1.11"}}, "notes": ["Some of the clean face's values are from a cell of another width."], "run_times": ["a search for a fragment's layers with the learned potential PET-MAD (137 atoms): 3,365 s on 16 vCPUs (AMD EPYC).", "anneals by molecular dynamics, and relaxations with a learned potential, and not DFT (108 atoms): 168 s on one shared H100.", "relaxations with a learned potential, and not DFT (108 atoms): 2 s on one shared H100.", "rev-vdW-DF2 relaxation of a slab in our DFT code, 4 runs (108 atoms): 84 to 111 s each on 16 vCPUs (AMD EPYC).", "rev-vdW-DF2 single point on a slab in our DFT code, with a search for lower electronic states, 2 runs (108 atoms): 61 to 362 s each on 16 vCPUs (AMD EPYC).", "a search for a fragment's poses with the learned potential PET-MAD (125 atoms): 539 s on 16 vCPUs (AMD EPYC).", "a search for a step's saddles with the learned potential PET-MAD, 2 runs (126 to 134 atoms): 1,274 to 1,905 s each on 16 vCPUs (AMD EPYC).", "a search for a fragment's poses among spectators with the learned potential PET-MAD (133 atoms): 545 s on 16 vCPUs (Intel Xeon).", "rev-vdW-DF2 search for a saddle and its ends in our DFT code, with the learned potential PET-MAD choosing the steps (134 atoms): 11,484 s on 16 vCPUs (Intel Xeon).", "a run of our DFT code that needed more memory, 2 runs (108 to 134 atoms): 219 to 223 s each on 16 vCPUs (AMD EPYC).", "rev-vdW-DF2 single point on a slab in our DFT code, with a search for lower electronic states, 2 runs (108 to 134 atoms): 267 to 1,036 s each on 32 vCPUs (AMD EPYC, Intel Xeon).", "r²SCAN+rVV10 single point on a slab in our DFT code, with a search for lower electronic states, 2 runs (108 to 134 atoms): 394 to 1,214 s each on 16 vCPUs (AMD EPYC, Intel Xeon).", "optB88-vdW single point on a slab in our DFT code, with a search for lower electronic states, 2 runs (108 to 134 atoms): 109 to 294 s each on 16 vCPUs (AMD EPYC, Intel Xeon).", "RPBE single point on a slab in our DFT code, with a search for lower electronic states, 2 runs (108 to 134 atoms): 138 to 149 s each on 16 vCPUs (AMD EPYC, Intel Xeon).", "rev-vdW-DF2 force constants of an adsorbate by finite differences in our DFT code, 5 runs (134 atoms): 1,559 to 2,860 s each on 16 vCPUs (AMD EPYC, Intel Xeon)."]}